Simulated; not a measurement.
{"formula": "Hf2Cu3Ga4", "space_group": "Cmce", "property": "electric field gradients and quadrupole couplings", "method": {"name": "r²SCAN", "program": "dft", "known_error": "In our tests on 74 crystals, 83 quadrupole couplings of various elements lay typically 10% from the measured ones, and within 25% four times in five, though small ones can be far off."}, "notes": ["The gradients are for atoms at rest. Vzz is the tensor's principal value of largest size. A coupling is the size of eQVzz/h, for the isotope's tabulated quadrupole moment Q (Stone, IAEA, INDC(NDS)-0833, 2021). A site's number counts its element's sites in the structure's order.", "Spin–orbit coupling is left out, which can move the gradients at and beside Hf. In our tests it moved some heavy elements' by next to nothing, and Bi's in Bi₂Se₃ by over half."], "caution": "Some of these results are doubtful; see the notes after them.", "structure": {"cell": {"a": 5.342, "b": 14.244, "c": 7.154}, "sites": [["Hf", "8f", 0, 0.1017, 0.3971], ["Cu", "4a", 0, 0, 0], ["Cu", "8e", 0.25, 0.2639, 0.25], ["Ga", "8e", 0.25, 0.4367, 0.25], ["Ga", "8f", 0, 0.176, 0.0191]], "relaxed_in": "r²SCAN", "starting_structure": "a calculated one from the Alexandria database"}, "values": {"sites": {"Hf": {"Vzz_1e21_V_per_m2": 19.2, "asymmetry": 0.46, "isotope": "177Hf", "quadrupole_coupling_size_MHz": 1566, "highest_NQR_line_MHz": 328}, "Cu1": {"Vzz_1e21_V_per_m2": 1.24, "asymmetry": 0.29, "Vzz_axis": "at 60° to its shortest bond (to Ga)", "isotope": "63Cu", "quadrupole_coupling_size_MHz": 6.58, "highest_NQR_line_MHz": 3.34}, "Cu2": {"Vzz_1e21_V_per_m2": 2.28, "asymmetry": 0.52, "Vzz_axis": "at 35° to its shortest bond (to Ga)", "isotope": "63Cu", "quadrupole_coupling_size_MHz": 12.1, "highest_NQR_line_MHz": 6.34}, "Ga1": {"Vzz_1e21_V_per_m2": 5.55, "asymmetry": 0.51, "isotope": "69Ga", "quadrupole_coupling_size_MHz": 22.9, "highest_NQR_line_MHz": 12.0}, "Ga2": {"Vzz_1e21_V_per_m2": 3.97, "asymmetry": 0.4, "isotope": "69Ga", "quadrupole_coupling_size_MHz": 16.4, "highest_NQR_line_MHz": 8.42}}}, "ground_state": {"method": "r²SCAN", "program": "dft", "energy_above_hull_meV_per_atom": 11, "magnetic_order": "none"}, "notes_on_the_results": {"notes": ["By Löwdin's projections, Cu1's d orbitals hold 9.66 electrons, and dxy + dx²−y² − (dxz + dyz)/2 − dz² is 0.00, with z along the axis of Vzz; Cu2's d orbitals hold 9.68 electrons, and dxy + dx²−y² − (dxz + dyz)/2 − dz² is −0.02, with z along the axis of Vzz. These counts move charge from anions to cations, so they compare only between sites with like neighbours, and to about 0.03 electron. A positive imbalance makes Vzz more positive, but uneven p orbitals, which aren't counted, often outweigh it.", "At Hf, Ga1 and Ga2, a coarser mesh of k-points may change the gradient by up to a quarter, or by 0.04 × 10²¹ V/m² where it is small."]}, "run_times": {"this_property": ["r²SCAN single point with electric field gradients, 2 runs (18 atoms): 21 s (320 k-points) and 40 s (756 k-points) on 16 vCPUs (AMD EPYC).", "r²SCAN single point (18 atoms, 320 k-points): 29 s on 16 vCPUs (AMD EPYC).", "Together these used 24 vCPU-minutes."]}}